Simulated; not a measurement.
{"formula": "Bi5O2S5", "space_group": "C2/m", "property": "relaxed structure and formation energy", "method": {"name": "r²SCAN", "program": "dft", "known_error": "On compounds other than oxides and halides in our tests, it missed measured formation enthalpies by 0.06 eV per atom and volumes by 1.6% on average. Its competing phases and elements may have used any of our builds. Put on one zero, their energies agreed within 0.13 meV per atom in nine of ten, but about one magnetic run in fifty ended in another state."}, "notes": ["A learned potential took the relaxation's first steps, and DFT finished it. No distortion of lower symmetry was looked for, except any that an order of spins or orbitals brings, so the crystal may be unstable against one.", "The hull is built from a list of measured and predicted phases of these elements, in the same method. Most of those were relaxed by a learned potential and then loosely by DFT, which in a few left the potential's cell as it was.", "Without spin–orbit coupling, which lowers free atoms of Tl, Pb, Bi and Po, the cohesive energy is too high.", "The states at the Fermi level are averaged over about 0.1 eV.", "A label such as Bi1 counts that element's sites, in the structure's order.", "The formation energy is relative to rhombohedral Bi, O₂ molecules and orthorhombic S₈.", "Our list of phases has no other structure of this formula, so none was compared."], "structure": {"cell": {"a": 12.919, "b": 3.981, "c": 11.308, "beta": 108.56}, "sites": [["Bi", "2a", 0, 0, 0], ["Bi", "4i", 0.1134, 0, 0.4062], ["Bi", "4i", 0.3567, 0, 0.1875], ["O", "4i", 0.0453, 0, 0.8041], ["S", "2d", 0, 0.5, 0.5], ["S", "4i", 0.2573, 0, 0.6422], ["S", "4i", 0.3387, 0, 0.9476]], "relaxed_in": "r²SCAN", "before_relaxation": {"source": "a calculated one from the Alexandria database", "space_group": "C2/m", "cell": {"a": 12.94, "b": 3.996, "c": 11.33, "beta": 108.53}, "sites": [["Bi", "2a", 0, 0, 0], ["Bi", "4i", 0.1127, 0, 0.4051], ["Bi", "4i", 0.354, 0, 0.1891], ["O", "4i", 0.0437, 0, 0.8014], ["S", "2d", 0, 0.5, 0.5], ["S", "4i", 0.2577, 0, 0.6445], ["S", "4i", 0.3378, 0, 0.947]]}}, "values": {"formation_energy_eV_per_atom": -0.544, "energy_above_hull_meV_per_atom": 134, "cohesive_energy_eV_per_atom": 3.2, "band_gap_eV": 0.0, "states_at_fermi_level_per_eV_per_atom": 0.22, "unenhanced_sommerfeld_coefficient_mJ_per_K2_per_mol_of_atoms": 0.52, "density_g_per_cm3": 7.45, "volume_Å3_per_atom": 22.97, "magnetic_order": "none", "formation_energy_with_spin_orbit_eV_per_atom": -0.424, "band_gap_with_spin_orbit_eV": 0.0, "states_at_fermi_level_with_spin_orbit_per_eV_per_atom": 0.25, "dimensions_of_bonding": 3, "is_polar": false, "nearest_neighbours_Å": {"Bi–O": 2.34, "Bi–S": 2.65}, "neighbours": {"Bi1": "2 O at 2.46 Å (180° apart) and 4 S at 2.80 Å [BiO₂S₄ octahedron, angles 79 to 101°]", "Bi2": "1 O at 2.60 Å and 5 S (1 at 2.72, 2 at 2.76 and 2 at 2.87 Å) [BiOS₅ octahedron, angles 85 to 100°]", "Bi3": "2 O at 2.34 Å (116° apart) and 6 S (1 at 2.65 and 5 at 3.20 to 3.43 Å)", "O": "4 Bi (2 at 2.34, 1 at 2.46 and 1 at 2.60 Å)", "S1": "6 Bi (4 at 2.87 and 2 at 3.43 Å)", "S2": "5 Bi (1 at 2.72, 2 at 2.76 and 2 at 3.41 Å)", "S3": "5 Bi (1 at 2.65, 2 at 2.80 and 2 at 3.20 Å)"}, "shortest_distances_of_other_pairs_Å": {"Bi–Bi": 3.79}, "lowest_mixture_of_other_formulas": [{"formula": "Bi2OS2", "space_group": "P4/nmm", "share_of_atoms": 0.833, "formation_energy_eV_per_atom": -0.743, "structure_is_from": "the Materials Project"}, {"formula": "Bi2S3", "space_group": "Pnma", "share_of_atoms": 0.139, "formation_energy_eV_per_atom": -0.427, "structure_is_from": "the Materials Project"}, {"formula": "Bi", "share_of_atoms": 0.028}], "energy_above_that_mixture_meV_per_atom": 134}, "notes_on_the_results": {"notes": ["The values with spin–orbit coupling rest on a further run, with no atom moved. All the others leave it out. In our tests on four compounds of Pb, formation energies lay 0.12 eV per atom below measured enthalpies on average without the coupling, and 0.03 below with it. The coupling's change in the states at the Fermi level is only rough, above all near a band's edge, since its tetrahedra aren't corrected for the bands' curvature.", "Through its 2 O and 4 S, Bi1 shares edges with 8 Bi, and corners with 6 Bi (Bi–O/S–Bi 119 to 164°). Through its 1 O and 5 S, Bi2 shares edges with 10 Bi, and corners with 5 Bi (Bi–O/S–Bi 119 to 180°). Through its 2 O and 6 S, Bi3 shares faces with 2 Bi, edges with 10 Bi, and corners with 5 Bi.", "No moments survive from a start with parallel spins."]}, "run_times": {"relaxation_and_ground_state": ["The learned potential PET-MAD, first guess at the structure, which DFT may not use (12 atoms): 13 s on 4 vCPUs (AMD EPYC).", "r²SCAN single point, 2 runs (12 atoms): 12 s (120 k-points, light settings) and 21 s (36 k-points, spin-polarised) on 4 vCPUs (AMD EPYC).", "r²SCAN single point (12 atoms, 120 k-points, spin-polarised, light settings): 8 s on 16 vCPUs (AMD EPYC).", "r²SCAN relaxation, 2 runs (12 atoms): 20 s (400 k-points, 4 steps) and 27 s (150 k-points, 11 steps) on 16 vCPUs (AMD EPYC).", "r²SCAN single point with band energies (12 atoms, 180 k-points, bands at 236 k-points): 17 s on 16 vCPUs (AMD EPYC).", "r²SCAN single point with density of states (12 atoms, 96 k-points, 768-point k-mesh for the density of states): 18 s on 16 vCPUs (AMD EPYC).", "r²SCAN+SOC single point with density of states (12 atoms, 96 k-points, 768-point k-mesh for the density of states): 38 s on 16 vCPUs (AMD EPYC).", "Together these used 37 vCPU-minutes."]}}